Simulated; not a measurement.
{"formula": "ZnF2", "space_group": "P4_2/mnm", "property": "relaxed structure and ground state", "method": {"name": "OFR2", "program": "VASP 6.6.1", "in_general": "The crystal is relaxed with density functional theory in VASP, a plane-wave PAW code, using OFR2, a meta-GGA functional that takes the density's Laplacian in place of the orbitals' kinetic energy, with spin. DFT starts from a learned potential's guess (PET-MAD or PET-OMat) where that lies near the starting structure, and from the starting structure too where the guess goes far. A few collinear magnetic orders are tried wherever a moment survives, and the relaxation keeps the starting symmetry unless such an order lowers it. All this is at 0 K, for perfectly ordered crystals, without zero-point energy, spin–orbit coupling, a Hubbard U or long-range dispersion forces. VASP gives the energies, forces and stresses, and our own optimiser moves the atoms and the cell, with the stress corrected for the finite cutoff. In our tests 14 of 17 magnets with up to four atoms gave a result, for 4 to 38 core-hours each, and most larger ones hadn't after three hours on 16 CPUs. Its stress missed its energy's slope by enough to move the volumes of elemental H, Mn and Fe by 4 to 5%, and its forces on Zr were noisy by up to 0.08 eV/Å. Two elements that it doesn't take here converged in it to energies that seem too low by over 0.1 eV per atom, and a compound could do the same.", "caveats": ["In our tests this functional took one or more elements, which it isn't run on, to energies that seem too low by over 0.1 eV per atom. A compound could do the same."]}, "structure": {"cell": {"a": 4.697, "c": 3.124}, "sites": [["Zn", "2a", 0, 0, 0], ["F", "4f", 0.3034, 0.3034, 0]], "relaxed_in": "OFR2", "starting_structure": "a measured one from the Crystallography Open Database", "before_relaxation": {"space_group": "P4_2/mnm", "cell": {"a": 4.704, "c": 3.134}, "sites": [["Zn", "2a", 0, 0, 0], ["F", "4f", 0.3035, 0.3035, 0]]}}, "values": {"volume_Å3_per_atom": 11.49, "density_g_per_cm3": 4.98, "formation_energy_eV_per_atom": -2.302, "band_gap_eV": 3.52, "least_direct_gap_eV": 3.52, "magnetic_order": "none"}, "measured": ["Measured at 293 K: a = 4.704 Å and c = 3.134 Å (O'Toole and Streltsov, Acta Crystallographica B, 2001; COD 2103615). The relaxed volume is 0.6% smaller. In the measured cell, the relaxed fractional coordinates put every atom within 0.01 Å of its measured place."], "notes_on_the_results": {"notes": ["Relaxed ZnF₂: space group P4_2/mnm, 6 atoms in the primitive cell, 11.49 Å³ per atom, 4.98 g/cm³", "Neighbours: Zn has 6 F (2 at 2.02 and 4 at 2.04 Å) [ZnF₆ octahedron, angles 80 to 100°]. F has 3 Zn (1 at 2.02 and 2 at 2.04 Å). The shortest Zn–Zn distance is 3.12 Å.", "Formation energy: −2.302 eV per atom, from hcp Zn (space group P6_3/mmc) and F₂ molecules.", "Magnetism: no moments survive from a start with parallel spins.", "Band gap (OFR2): 3.52 eV, direct, at Γ."]}, "run_times": {"this_calculation": ["VASP, OFR2 single point, 2 runs (6 atoms): 45 s (72 k-points, spin-polarised, light settings) and 73 s (300 k-points) on 4 vCPUs.", "The learned potential PET-OMat, finite-difference Hessian to precondition DFT's relaxation (6 atoms): 12 s on 4 vCPUs (AMD EPYC).", "VASP, OFR2 relaxation (6 atoms, 72 k-points, 3 steps): 77 s on 4 vCPUs (AMD EPYC).", "VASP, OFR2 single point with band energies (6 atoms, 128 k-points, bands at 135 k-points): 90 s on 4 vCPUs (Intel Xeon).", "Together these used 20 vCPU-minutes."]}}